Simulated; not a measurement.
{"title": "HF replacing H on (*Si)₂(*SiH)SiH, on Si(100)-(2×1), with one H on each dimer atom", "sort": "exchange of an end group", "process": "chemical etching, by neutral molecules or atoms in a vacuum, with no ions, light or solvent", "equation": "(*Si)₂(*SiH)SiH + HF(g) → (*Si)₂(*SiH)SiF + H₂(g)", "notation": "A star marks an atom that is bound to the rest of the solid, a dot a dangling bond, and (g) one molecule or atom in the gas.", "surface": "Si(100)-(2×1), with one H on each dimer atom.", "molecules": ["HF, hydrogen fluoride"], "series": [{"series": "A molecule breaks one of a surface atom's bonds (the proton's relay: none; the surface: Si(100)-(2×1), with one H on each dimer atom; the site: 1; the bond: to H; the atom's end groups: H; the atom's bonds to the solid: 3)", "what_changes": "the etchant", "here": "HF"}, {"series": "A molecule breaks one of a surface atom's bonds (the etchant: HF; the surface: Si(100)-(2×1), with one H on each dimer atom; the site: 1; the bond: to H; the atom's end groups: H; the atom's bonds to the solid: 3)", "what_changes": "the proton's relay", "here": "none"}, {"series": "A molecule breaks one of a surface atom's bonds (the etchant: HF; the proton's relay: none; the atom's end groups: H; the atom's bonds to the solid: 3; the kind of bond: an end group's)", "what_changes": "the surface and its site", "here": "Si(100)-(2×1), with one H on each dimer atom; site 1; (*Si)₂(*SiH)SiH; bond to H"}], "method": {"slab": "The slab was cut from the bulk crystal, with 7 atomic layers and an H-capped back. The lowest 2 layers and their H are held. For this record DFT relaxed all but the 32 held atoms of the slab's 80 (Si₅₆H₂₄), in a periodic cell of 10.87 by 10.87 Å at 90° (1.18 nm²) that is 25 Å high.", "dft": "Plane-wave PAW DFT, with a cutoff of 570 eV (around which the plane waves fade out), a 2×2 mesh of k-points shifted from Γ by 0.5 and 0.5 of a step, Gaussian smearing of 0.01 eV and a dipole correction. Each gas is one molecule in a box, at the same cutoff. Structures were converged on r²SCAN+rVV10's own forces, to 0.03 eV/Å unless a doubt says otherwise, by our optimiser, in which a learned potential only chooses the next point. Each energy is then a single point with a search for lower electronic states, magnetic ones included. The values in HSE06-D3(BJ), rev-vdW-DF2, RPBE and ωB97M-V are such single points on r²SCAN+rVV10's structures, and not those methods' own minima or saddles. RPBE has no dispersion term, so can put a state that dispersion binds, as it does a large adsorbed molecule, far too high.", "search": "Paths were searched with the potential PET-MAD (PET-MAD-S 1.6, learned from r²SCAN without spin), with D3(BJ) added. From 1 choice of reacting atoms it relaxed 112 poses with the bonds half made, tried to climb from 16 of them to saddles, and drove the bonds from 10 other starts, and found 26 paths, repeats included. 5 of the lowest paths were then tried in DFT. The record gives one that runs downhill from the gas if there is one, and otherwise the lowest, preferring those without side reactions. Each saddle has a negative curvature in DFT, and was followed down on both sides. A lower path, or another reaction altogether, may exist. Any barrier between the gas and the path's start wasn't searched for in DFT. Beside those counts, a second search from 40 new starts, with another learned potential, offered DFT two further paths. The lowest product was also sought by a second search, from new starts.", "clusters": "A value “on a cluster” is the slab's in ωB97M-V, plus the named method's less ωB97M-V's on H11FSi4, which is cut from each structure around the reacting atoms, with H on its 8 cut bonds. A gas is its own cluster. Those runs are the DFT code's, all-electron and scalar-relativistic, with the functionals in x2c-TZVPPall with added diffuse functions, and with no counterpoise correction. CCSD(T) is on restricted Hartree–Fock orbitals, with a frozen core and frozen natural orbitals, in x2c-TZVPPall, and MP2 adds the step to x2c-QZVPPall with diffuse functions, without extrapolating. Whatever the cluster leaves out, such as most of a molecule's binding by dispersion, stays the hybrid's. As a test of the cut, the change from r²SCAN+rVV10 to ωB97M-V in the barrier differs by 0.02 eV between cluster and slab, or 2% of that value.", "zero_point_terms": "They are harmonic, from the vibrations of 8 atoms at and around the reacting bonds, with all the others held.", "warnings": "The optimiser's points go through the program's interface for dynamics, which can warn of a trajectory's energy whenever the search jumps to an unrelated structure. A real change of electronic state at a given structure shows against its single point, and is then listed as a doubt."}, "known_errors": ["Where 17 saddles from the same search were set against experiments, mostly for small molecules on silicon and metals, r²SCAN+rVV10's energy from the gas was off by 0.38 eV on average (70% of their mean size), and too low in 16. Against seven measured activation energies of eliminations from silanes, halodisilanes and germanes in the gas, r²SCAN+rVV10 with zero-point terms was off by 0.18 eV on average (8%), and missed our mark on the changes between like reactions (0.28 eV off, or about 100% of their mean size). On those molecules ωB97M-V (7%) and CCSD(T) (5%) met our marks. The highest step of one atom's removal didn't predict the measured activation energies of eight whole etches of Si and SiO₂, and missed our mark. Three of those, all by halogens or their atoms, had a stage for which no path to a stable product was found, and the other five were off by 0.8 eV on average (about 80%).", "In a random 44 steps with a whole barrier, a harder search from another seed moved that by a mean 0.04 eV (3%), and lowered no highest saddle by over 0.05 eV, but in two it found only a barrier 0.3 or 0.5 eV (5 or 48%) higher. Of eight with a partial or stray path, it lowered one by 1.05 eV (75% of those barriers' mean). Of 11 with no barrier, it gave a saddle in one. ", "Energies are electronic ones, extrapolated to no smearing, with no zero-point, thermal or entropy terms and no spin–orbit coupling. They hold for this slab and coverage, and the slab's size wasn't varied for this case."], "doubts": ["This is the flat monohydride, whereas a wafer that was last cleaned in HF is rougher and richer in H."], "reacting_bonds": {"mechanism_searched": "The reacting Si atom gains F, and the H atom from which it parts gains H.", "site_and_mechanism": "directly", "bonds_to_form": ["Si49–F81", "H73–H82"], "bonds_to_break": ["F81–H82", "Si49–H73"]}, "outcome": "One saddle was found on the path.", "values": [{"quantity": "barrier", "definition": "The energy of the saddle less that of the path's start.", "eV": {"r²SCAN+rVV10": 1.32, "CCSD(T) on a cluster": 1.63, "HSE06-D3(BJ)": 1.45, "rev-vdW-DF2": 1.24, "RPBE": 1.33, "ωB97M-V": 1.5}, "agreement": "The slab's 4 methods with dispersion span 0.26 eV, or 20% of r²SCAN+rVV10's value.", "zero_point_term_to_add_eV": {"r²SCAN+rVV10": -0.09}}, {"quantity": "saddle's energy from the gas", "definition": "The energy of the saddle less that of the reactants apart. It's negative where the saddle lies below the gas's level.", "eV": {"r²SCAN+rVV10": 1.09, "CCSD(T) on a cluster": 1.45, "HSE06-D3(BJ)": 1.26, "rev-vdW-DF2": 1.05, "RPBE": 1.37, "ωB97M-V": 1.29}, "agreement": "The slab's 4 methods with dispersion agree on the sign, and span 0.24 eV, or 22% of r²SCAN+rVV10's value. RPBE, without dispersion, has the same sign as r²SCAN+rVV10.", "zero_point_term_to_add_eV": {"r²SCAN+rVV10": -0.04}}, {"quantity": "reverse barrier", "definition": "The energy of the saddle less that of the path's end.", "eV": {"r²SCAN+rVV10": 2.16, "CCSD(T) on a cluster": 2.43, "HSE06-D3(BJ)": 2.17, "rev-vdW-DF2": 2.08, "RPBE": 2.2, "ωB97M-V": 2.3}, "agreement": "The slab's 4 methods with dispersion span 0.22 eV, or 10% of r²SCAN+rVV10's value.", "zero_point_term_to_add_eV": {"r²SCAN+rVV10": 0.03}}, {"quantity": "largest rise", "definition": "Each method's own largest rise from one state to a later one, between the reactants and the products, among the states that it calculated. In r²SCAN+rVV10 it's from the path's start to the saddle.", "eV": {"r²SCAN+rVV10": 1.32, "CCSD(T) on a cluster": 1.63, "HSE06-D3(BJ)": 1.45, "rev-vdW-DF2": 1.24, "RPBE": 1.37, "ωB97M-V": 1.5}, "agreement": "The slab's 4 methods with dispersion span 0.26 eV, or 20% of r²SCAN+rVV10's value.", "zero_point_term_to_add_eV": {"r²SCAN+rVV10": -0.09}}, {"quantity": "adsorption energy", "definition": "The energy of the path's start less that of the reactants apart. It's negative where the gas binds, before it reacts. Only places near the reacting sites were searched.", "eV": {"r²SCAN+rVV10": -0.23, "CCSD(T) on a cluster": -0.19, "HSE06-D3(BJ)": -0.18, "rev-vdW-DF2": -0.19, "RPBE": 0.04, "ωB97M-V": -0.21}, "agreement": "The slab's 4 methods with dispersion agree on the sign, and span 0.05 eV, or 22% of r²SCAN+rVV10's value. RPBE, without dispersion, has the opposite sign to r²SCAN+rVV10.", "zero_point_term_to_add_eV": {"r²SCAN+rVV10": 0.05}}, {"quantity": "reaction energy", "definition": "The energy of the products apart less that of the reactants apart. It's negative where the step releases energy. The surface after was relaxed from this path's end, and may not be in its lowest form.", "eV": {"r²SCAN+rVV10": -1.02, "CCSD(T) on a cluster": -0.91, "HSE06-D3(BJ)": -0.85, "rev-vdW-DF2": -0.98, "RPBE": -0.85, "ωB97M-V": -0.94}, "agreement": "The slab's 4 methods with dispersion agree on the sign, and span 0.17 eV, or 17% of r²SCAN+rVV10's value. RPBE, without dispersion, has the same sign as r²SCAN+rVV10.", "zero_point_term_to_add_eV": {"r²SCAN+rVV10": -0.12}}, {"quantity": "reaction energy before anything leaves", "definition": "The energy of the path's end less that of the reactants apart.", "eV": {"r²SCAN+rVV10": -1.07, "CCSD(T) on a cluster": -0.98, "HSE06-D3(BJ)": -0.91, "rev-vdW-DF2": -1.04, "RPBE": -0.83, "ωB97M-V": -1.01}, "agreement": "The slab's 4 methods with dispersion agree on the sign, and span 0.16 eV, or 15% of r²SCAN+rVV10's value. RPBE, without dispersion, has the same sign as r²SCAN+rVV10.", "zero_point_term_to_add_eV": {"r²SCAN+rVV10": -0.07}}, {"quantity": "desorption energy of what leaves", "definition": "The energy of the products apart less that of the path's end. It includes the surface's relaxation afterwards, and no barrier to it was searched for.", "eV": {"r²SCAN+rVV10": 0.04, "CCSD(T) on a cluster": 0.06, "HSE06-D3(BJ)": 0.07, "rev-vdW-DF2": 0.05, "RPBE": -0.03, "ωB97M-V": 0.07}, "agreement": "The slab's 4 methods with dispersion agree on the sign, and span 0.03 eV.", "zero_point_term_to_add_eV": {"r²SCAN+rVV10": -0.05}}], "rate_constants": {"about": "log₁₀ of rates in s⁻¹ over one saddle at one site, by harmonic transition-state theory. Each takes its method's energies, and r²SCAN+rVV10's quantum vibrations of the atoms that the zero-point terms cover, with those under 50 cm⁻¹ raised to that. The spread is that of the methods with dispersion. It isn't the whole error, since tunnelling, other paths, anharmonic motion and the other atoms' entropy are left out. None is given where a barrier is too low for the theory, or from a molecule that the method binds by under 3kT. They haven't been checked against measurements, and aren't rates of growth or etching.", "tables": [{"of": "From the gas over the saddle. It's for a free site and an ideal gas at 1 Torr, and holds while adsorbed molecules mostly desorb again. None is given where they would mostly fill the site.", "rates": [{"celsius": 25, "log10_per_second": {"r²SCAN+rVV10": -14.4, "CCSD(T) on a cluster": -20.4, "HSE06-D3(BJ)": -17.2, "rev-vdW-DF2": -13.6, "RPBE": -19.1, "ωB97M-V": -17.7}, "spread_in_decades": 6.8}, {"celsius": 250, "log10_per_second": {"r²SCAN+rVV10": -6.8, "CCSD(T) on a cluster": -10.2, "HSE06-D3(BJ)": -8.4, "rev-vdW-DF2": -6.3, "RPBE": -9.5, "ωB97M-V": -8.7}, "spread_in_decades": 3.9}, {"celsius": 600, "log10_per_second": {"r²SCAN+rVV10": -2.6, "CCSD(T) on a cluster": -4.7, "HSE06-D3(BJ)": -3.6, "rev-vdW-DF2": -2.4, "RPBE": -4.3, "ωB97M-V": -3.8}, "spread_in_decades": 2.3}]}, {"of": "From the path's start over the saddle. The molecule can desorb instead, so this doesn't rank gases by how readily they react.", "rates": [{"celsius": 25, "log10_per_second": {"r²SCAN+rVV10": -8.8, "CCSD(T) on a cluster": -14.0, "HSE06-D3(BJ)": -10.8, "rev-vdW-DF2": -7.3, "RPBE": null, "ωB97M-V": -11.8}, "spread_in_decades": 6.7}, {"celsius": 250, "log10_per_second": {"r²SCAN+rVV10": 0.2, "CCSD(T) on a cluster": -2.8, "HSE06-D3(BJ)": -1.0, "rev-vdW-DF2": 1.0, "RPBE": null, "ωB97M-V": -1.5}, "spread_in_decades": 3.8}]}]}, "notes": ["A separate search over sites and conformers found no product of this equation alone that lies more than 0.05 eV below this path's."], "states": {"about": "All of these are r²SCAN+rVV10's, unless a key names another method. An atom's number is its place in the cell, and a bonded neighbour is any atom within about 1.3 times the sum of the covalent radii, which at a saddle can be a mere contact. Energies count from the surface before the step, with any arriving gas far away. An imaginary wavenumber is from DFT's curvature along a direction that the optimiser's model gave, so its size is a lower limit. Stiff vibrations are the harmonic ones above 1300 cm⁻¹, of the atoms around the reacting bonds alone. Bader's charges are left out where their basins were doubtful, and on a slab with covalent bonds between like atoms, where their signs can mislead. Löwdin's are on another scale, and are too positive by the electrons that their orbitals miss, as their mean shows. A slab's gap and edges are those of the whole thin slab at its k-points, surface states and underside included, so they aren't the material's own. Those points omit Γ, so they can overstate even the slab's gap, and serve only to compare states. Where a molecule has no bound empty level, its LUMO is a state of its box. The dipole is the whole cell's, and is positive where its positive end is on top.", "in_order": [{"state": "the surface before the step", "is": "a minimum", "lengths_Å": {"Si49–H73": 1.49}, "stiff_vibrations_per_cm": [2155, 2162], "bonded_neighbours_Å": {"Si49": "H73 1.49, Si41 2.36, Si48 2.36, Si52 2.41", "H73": "Si49 1.49"}, "loewdin_charges_e": {"Si49": 0.15, "H73": -0.04, "mean of all atoms": 0.04}, "gap_eV": {"r²SCAN+rVV10": 1.69, "HSE06-D3(BJ)": 2.12}, "band_edges_from_the_vacuum_eV": {"r²SCAN+rVV10": {"highest_filled": -5.24, "lowest_empty": -3.56}, "HSE06-D3(BJ)": {"highest_filled": -5.49, "lowest_empty": -3.37}}, "dipole_e_Å": 0.04}, {"state": "the arriving gas", "is": "a molecule of HF", "lengths_Å": {"F81–H82": 0.92}, "stiff_vibrations_per_cm": [4095], "bonded_neighbours_Å": {"F81": "H82 0.92", "H82": "F81 0.92"}, "loewdin_charges_e": {"F81": -0.46, "H82": 0.53, "mean of all atoms": 0.04}, "homo_lumo_gap_eV": {"r²SCAN+rVV10": 9.73, "HSE06-D3(BJ)": 10.74}}, {"state": "the path's start", "is": "a minimum", "energy_eV": -0.23, "lengths_Å": {"Si49–F81": 3.49, "H73–H82": 1.78, "F81–H82": 0.93, "Si49–H73": 1.51}, "stiff_vibrations_per_cm": [2060, 2160, 3830], "bonded_neighbours_Å": {"Si49": "H73 1.51, Si41 2.35, Si48 2.36, Si52 2.41", "H73": "Si49 1.51", "F81": "H82 0.93", "H82": "F81 0.93"}, "loewdin_charges_e": {"Si49": 0.14, "H73": -0.08, "F81": -0.45, "H82": 0.49, "mean of all atoms": 0.04}, "gap_eV": {"r²SCAN+rVV10": 1.68, "HSE06-D3(BJ)": 2.11}, "dipole_e_Å": 0.01}, {"state": "the saddle", "is": "a saddle", "energy_eV": 1.09, "lengths_Å": {"Si49–F81": 2.03, "H73–H82": 0.94, "F81–H82": 1.27, "Si49–H73": 1.72}, "angles_deg": {"H82–F81–Si49": 62, "H73–Si49–F81": 68, "F81–H82–H73": 149, "Si49–H73–H82": 81}, "imaginary_wavenumber_per_cm": 971, "stiff_vibrations_per_cm": [1657, 2144, 2151], "bonded_neighbours_Å": {"Si49": "H73 1.72, H82 1.82, F81 2.03, Si41 2.34, Si48 2.34, Si52 2.46", "H73": "H82 0.94, Si49 1.72", "F81": "H82 1.27, Si49 2.03", "H82": "H73 0.94, F81 1.27, Si49 1.82"}, "loewdin_charges_e": {"Si49": 0.46, "H73": -0.04, "F81": -0.52, "H82": 0.31, "mean of all atoms": 0.04}, "gap_eV": {"r²SCAN+rVV10": 1.66, "HSE06-D3(BJ)": 2.09}, "dipole_e_Å": 0.09}, {"state": "the path's end", "is": "a minimum", "energy_eV": -1.07, "lengths_Å": {"Si49–F81": 1.62, "H73–H82": 0.74, "F81–H82": 2.67, "Si49–H73": 3.96}, "stiff_vibrations_per_cm": [2166, 4407], "bonded_neighbours_Å": {"Si49": "F81 1.62, Si48 2.35, Si41 2.36, Si52 2.41", "H73": "H82 0.74", "F81": "Si49 1.62", "H82": "H73 0.74"}, "loewdin_charges_e": {"Si49": 0.69, "H73": 0.03, "F81": -0.48, "H82": 0.04, "mean of all atoms": 0.04}, "gap_eV": {"r²SCAN+rVV10": 1.65, "HSE06-D3(BJ)": 2.08}, "dipole_e_Å": -0.08}, {"state": "the surface after the step", "is": "a minimum", "lengths_Å": {"Si49–F81": 1.61}, "stiff_vibrations_per_cm": [2159], "bonded_neighbours_Å": {"Si49": "F81 1.61, Si48 2.35, Si41 2.35, Si52 2.41", "F81": "Si49 1.61"}, "loewdin_charges_e": {"Si49": 0.7, "F81": -0.48, "mean of all atoms": 0.04}, "gap_eV": {"r²SCAN+rVV10": 1.65, "HSE06-D3(BJ)": 2.08}, "band_edges_from_the_vacuum_eV": {"r²SCAN+rVV10": {"highest_filled": -5.43, "lowest_empty": -3.78}, "HSE06-D3(BJ)": {"highest_filled": -5.68, "lowest_empty": -3.6}}, "dipole_e_Å": -0.09}, {"state": "the leaving gas", "is": "a molecule of H₂", "lengths_Å": {"H73–H82": 0.74}, "stiff_vibrations_per_cm": [4430], "bonded_neighbours_Å": {"H73": "H82 0.74", "H82": "H73 0.74"}, "loewdin_charges_e": {"H73": 0.04, "H82": 0.04, "mean of all atoms": 0.04}, "homo_lumo_gap_eV": {"r²SCAN+rVV10": 10.91, "HSE06-D3(BJ)": 11.49}}]}, "structures": {"about": "Positions in Å of the reacting groups and the atoms that hold them, with the vacuum along +z. The minima and saddles are r²SCAN+rVV10's. The slab is periodic in its plane, so two bonded atoms may be printed a cell apart.", "the path's start": "Si41 4.16 6.73 13.72; Si48 1.43 3.99 13.71; Si49 3.24 4.92 14.90; Si52 4.94 3.21 14.94; H73 2.85 5.29 16.31; F81 0.15 5.53 16.40; H82 1.08 5.42 16.41", "the saddle": "Si41 4.18 6.75 13.70; Si48 1.41 3.97 13.69; Si49 3.15 5.01 14.87; Si52 4.89 3.27 14.93; H73 3.21 4.93 16.58; F81 1.84 6.31 15.72; H82 2.56 5.59 16.48", "the path's end": "Si41 4.15 6.73 13.73; Si48 1.43 4.00 13.72; Si49 3.23 4.92 14.92; Si52 4.94 3.21 14.94; H73 5.72 5.41 17.97; F81 2.81 5.33 16.43; H82 5.01 5.63 17.92"}, "run_times": ["search for the step's paths with the learned potential PET-MAD and D3(BJ) (82 atoms): 857 s on 16 vCPUs (AMD EPYC).", "starts for a second search with the learned potential PET-MAD and D3(BJ) (82 atoms): 229 s on 8 vCPUs (AMD EPYC).", "searches for saddles and their ends with a learned potential, and not DFT (82 atoms): 35 s on one shared H100.", "single points on a second search's paths with the learned potential PET-MAD and D3(BJ) (82 atoms): 45 s on 4 vCPUs (AMD EPYC).", "r²SCAN+rVV10 relaxation, with the learned potential PET-MAD choosing the steps, 7 runs (80 to 82 atoms): 26 to 113 s each on 16 vCPUs (AMD EPYC, Intel Xeon).", "r²SCAN+rVV10 single point, with a search for lower electronic states, 10 runs (80 to 82 atoms): 47 to 67 s each on 16 vCPUs (AMD EPYC).", "r²SCAN+rVV10 relaxation of a molecule in the DFT code, with the learned potential PET-MAD choosing the steps, 2 runs (2 atoms): 11 s each on 8 vCPUs (AMD EPYC).", "r²SCAN+rVV10 single point of a molecule in the DFT code, with a search for lower electronic states, 2 runs (2 atoms): 17 to 21 s each on 8 vCPUs (AMD EPYC).", "r²SCAN+rVV10 search for saddles and their ends in the DFT code, with the learned potential PET-MAD choosing the steps (82 atoms): 582 s on 16 vCPUs (AMD EPYC).", "search for the lowest product with the learned potential PET-MAD and D3(BJ) (82 atoms): 74 s on 16 vCPUs (Intel Xeon).", "first guesses at the step's saddles with the learned potential PET-MAD and D3(BJ) (82 atoms): 247 s on 16 vCPUs (AMD EPYC).", "relaxations with a learned potential, and not DFT (80 atoms): 7 s on one shared H100.", "checks of the proposed structures with the learned potential PET-MAD and D3(BJ) (82 atoms): 22 s on 8 vCPUs (AMD EPYC).", "rev-vdW-DF2 single point of a molecule in the DFT code, with a search for lower electronic states, 2 runs (2 atoms): 9 to 10 s each on 8 vCPUs (AMD EPYC).", "RPBE single point of a molecule in the DFT code, with a search for lower electronic states, 2 runs (2 atoms): 6 s each on 8 vCPUs (AMD EPYC).", "HSE06-D3(BJ) single point of a molecule in the DFT code, with a search for lower electronic states, 2 runs (2 atoms): 12 to 13 s each on 8 vCPUs (AMD EPYC).", "ωB97M-V single point of a molecule in the DFT code, with a search for lower electronic states, 2 runs (2 atoms): 28 to 30 s each on 8 vCPUs (AMD EPYC).", "rev-vdW-DF2 single point, with a search for lower electronic states (80 atoms): 30 s on 16 vCPUs (AMD EPYC).", "RPBE single point, with a search for lower electronic states (80 atoms): 23 s on 16 vCPUs (AMD EPYC).", "HSE06-D3(BJ) single point, with a search for lower electronic states (80 atoms): 16 s on one H200.", "ωB97M-V single point, with a search for lower electronic states (80 atoms): 36 s on one H200.", "rev-vdW-DF2 single points on 4 structures in the DFT code, with a search for lower electronic states (82 atoms): 121 s on 16 vCPUs (AMD EPYC).", "RPBE single points on 4 structures in the DFT code, with a search for lower electronic states (82 atoms): 121 s on 16 vCPUs (AMD EPYC).", "HSE06-D3(BJ) single points on 4 structures in the DFT code, with a search for lower electronic states (82 atoms): 58 s on one H200.", "ωB97M-V single points on 4 structures in the DFT code, with a search for lower electronic states (82 atoms): 128 s on one H200.", "r²SCAN+rVV10 force constants by finite differences in the DFT code, 5 runs (80 to 82 atoms): 182 to 271 s each on 16 vCPUs (AMD EPYC).", "r²SCAN+rVV10 force constants by finite differences in the DFT code, 2 runs (2 atoms): 25 to 30 s each on 8 vCPUs (AMD EPYC).", "single points of a molecule or a capped cluster in HSE06-D3(BJ), ωB97M-V, r²SCAN+rVV10, in a triple-zeta basis, in the DFT code, 7 runs (2 to 16 atoms): 3 to 8 s each on 8 vCPUs (AMD EPYC).", "CCSD(T) of a molecule or a capped cluster in a triple-zeta basis, with MP2 in a quadruple-zeta one, in the DFT code, 7 runs (2 to 16 atoms): 3 to 63 s each on 8 vCPUs (AMD EPYC)."]}